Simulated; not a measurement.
{"formula": "Ba6PdSb2N", "space_group": "P2_1/c", "property": "magnetic ground state among collinear orders", "method": {"name": "r²SCAN+rVV10", "program": "dft", "known_error": "On metals with no moment on V to Ni or in an f shell in our tests, it told rightly whether a magnet has a net moment or is an antiferromagnet in 4 of 7, gave moments to 7 of 18 that have no magnetic order, and made weak magnets' moments several times too large. Its competing phases and elements may have used any of our builds. Put on one zero, their energies agreed within 0.13 meV per atom in nine of ten, but about one magnetic run in fifty ended in another state."}, "notes": ["The values with spin–orbit coupling rest on a further run, with no atom moved and the spins started along c. All the others leave it out.", "The polarisation is averaged over about 0.1 eV."], "caution": "Some of these results are doubtful; see the notes after them.", "structure": {"cell": {"a": 7.716, "b": 8.544, "c": 13.641, "beta": 124.33}, "sites": [["Ba", "4e", 0.1591, 0.1781, 0.4539], ["Ba", "4e", 0.2828, 0.7112, 0.454], ["Ba", "4e", 0.358, 0.0277, 0.2664], ["Pd", "2a", 0, 0, 0], ["Sb", "4e", 0.2155, 0.0809, 0.7511], ["N", "2d", 0.5, 0, 0.5]], "relaxed_in": "r²SCAN+rVV10", "starting_structure": "a calculated one from the Alexandria database"}, "values": {"magnetic_order": "ferromagnetic", "kind_of_order_is_decided_in_this_method": true, "net_moment_μB_per_formula_unit": 0.97, "magnetisation_T": 0.031, "with_spin_orbit": {"net_spin_moment_μB_per_formula_unit": 0.97}, "without_it_on_the_same_k_points": {"net_spin_moment_μB_per_formula_unit": 0.97}, "list_of_orders": [{"order": "parallel spins", "energy_meV_per_magnetic_atom": 0}, {"order": "no moments", "energy_meV_per_magnetic_atom": 6.0}]}, "ground_state": {"method": "r²SCAN+rVV10", "program": "dft", "energy_above_hull_meV_per_atom": 104}, "notes_on_the_results": {"notes": ["By their coarse meshes of k-points, the list's energies can be several meV off.", "The moment lies between the atoms. DFT often gives a metal weak moments that the real one lacks, so this one's may not be real.", "This is the lowest state found from eight collinear starts. The list's distances and energies, per Ba or Sb or N atom, are from rougher runs with fewer k-points, on the structure relaxed from parallel spins. With the two compared states relaxed and with the full k-points, the best other state lies 5.1 meV per Ba or Sb or N atom higher. Most of the moment lies outside the spheres of the atoms that count as magnetic, so these energies aren't couplings between those atoms' spins.", "It isn't a half-metal: the minority spin has a gap of 0.88 eV, but the Fermi level lies 0.11 eV above it."]}}